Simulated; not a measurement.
{"formula": "Co2Pt", "space_group": "Immm", "property": "optical response and colour of a metal", "method": {"name": "r²SCAN", "program": "dft", "known_error": "In our tests on 21 metals, its reflectance near 633 nm missed the measured one by 4 percentage points in the median, but by 19 to 28 in copper, TiN and AuAl₂, and in an earlier test by 38 in VN."}, "notes": ["The spectrum is that of independent particles, without local fields or spin–orbit coupling. The free electrons' damping isn't calculated, but taken as 0.1 eV. The transitions between bands are smeared by 0.1 eV, and their lifetimes, which would smooth peaks and dips, are left out.", "A reflectance is a flat surface's at normal incidence, and the colour is that of its mirror reflection in daylight. They and ε are means over polarisations. The film is free-standing and has that mean ε, and the sunlight is AM1.5G. The sphere is far smaller than the wavelength, and a value for a range is a mean over photon energy.", "These are the figures of the magnetic order that is given, and can change much with that order. The plasma energy and colour can be far off if the moments are false.", "The lowest plasmon is taken as the first energy at which ε₁ rises through zero with an ε₂ under 2, or under 5 if that zero is sharp.", "The remaining notes are on the crystal's structure and ground state.", "r²SCAN puts the magnetic metals Cr, Fe and Co too low in energy beside many of their compounds, so one that has been made can seem unstable, most of all where that element is among its competing phases.", "r²SCAN can give a metal moments that are too large, or that the real one lacks, and can choose the wrong order."], "values": {"unscreened_plasma_energy_of_free_electrons_eV": 6.61, "least_unscreened_plasma_energy_over_polarisations_eV": 6.2, "polarisation_of_plasmon_and_onset": "along a", "lowest_plasmon_eV": null, "interband_onset_eV": null, "reflectance_percent": {"450 nm": 62, "550 nm": 65, "633 nm": 63, "650 nm": 65}, "permittivity_at_633_nm": {"ε1": -8.3, "ε2": 23}, "interband_ε2": {"0.5 eV": 79, "0.75 eV": 61, "1 eV": 50, "1.25 eV": 33, "1.5 eV": 29, "2 eV": 23, "3 eV": 15, "5 eV": 5.9}, "plasmonic_quality_−ε1/ε2_at_633_nm": 0.36, "colour_CIELAB": {"L*": 84, "a*": -2, "b*": 1, "C*": 3}, "sunlight_absorbed_by_an_opaque_piece_percent": 29, "daylight_through_a_10_nm_film_percent": 17, "width_of_hyperbolic_range_eV": 0.0, "absorption_of_a_small_sphere_in_water_um2_per_um3": {"400 to 700 nm": 12, "700 to 1350 nm": 3.3}, "mean_interband_ε2_from_800_to_2500_nm": 48}, "structure": {"cell": {"a": 2.642, "b": 3.575, "c": 7.951}, "sites": [["Co", "4i", 0, 0, 0.3245], ["Pt", "2a", 0, 0, 0]], "relaxed_in": "r²SCAN", "starting_structure": "a calculated one from the Alexandria database"}, "ground_state": {"method": "r²SCAN", "program": "dft", "energy_above_hull_meV_per_atom": 71, "magnetic_order": "ferromagnetic"}, "notes_on_the_results": {"notes": ["The free electrons' plasma energy is 6.61 eV (7.1 along a, 6.2 along b and 6.5 along c). The plasmon is given for light polarised along a, where the crystal conducts best. That polarisation's ε₁ first rises through zero at 9.56 eV, but with an ε₂ of 2.7 that is too damped to count as a plasmon. With such a loss a zero counts only if its width is under a fifth of its energy, and this one's width is 3.82 eV. That polarisation has no plasmon up to 24 eV.", "For light polarised along a, the ε₂ of the transitions between bands is already over 1 at 0.3 eV, the lowest energy that is looked at, so no onset is given.", "The absorption of a small sphere of it in water has no strong, clear peak between 0.5 and 5 eV, but rises to 89 μm² per μm³ by 5 eV. The sphere's plasmon needs ε₁ near −3.5 and a small ε₂.", "From 7.43 eV to 8 eV, the highest that is looked at, ε₁ is negative for one polarisation and positive for another. But to count as hyperbolic it has to be larger in size than ε₂ in both, and no such range is 0.05 eV wide. Within that stretch it comes nearest at 7.97 eV, where ε is −0.46 + 3.8i along a, 0.48 + 4.0i along b and 0.41 + 3.9i along c.", "The remaining notes are on the crystal's structure and ground state.", "Another structure of this formula, one from Alexandria in space group Pnma, lies 31 meV per atom below the crystal."]}, "run_times": {"this_property": ["r²SCAN single point with independent-particle optics (3 atoms, 6,000 k-points, 58 bands, k·p interpolation between the k-points, spin-polarised): 79 s on 16 vCPUs (Intel Xeon)."]}}